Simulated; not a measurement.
{"material": "amorphous Mg₀.₇Hf₀.₃O₀.₉₅N₀.₂₄ on Si", "family": "amorphous insulators on silicon, germanium and other cubic channels", "design": {"channel": "Si", "host": "Mg", "guest": "Hf", "share": 0.3, "nitrogen": 0.2}, "what": "one periodic stack of amorphous Mg₀.₇Hf₀.₃O₀.₉₅N₀.₂₄ and Si(001), with two interfaces", "formula": "Hf19Mg44N18O71Si88", "method": "A stack is periodic, with two abrupt interfaces on Si(001), and has no native oxide, interlayer, hydrogen or fixed charge. The insulator has just enough extra anions to take the electrons of the faces' cut bonds. The insulator was melted and quenched between the faces by the learned potential PET-MAD, with every mass set to 25 u, under restraints that keep the channel whole, its back bonds free of anions, the anions apart and the film unpolarised. Then r²SCAN relaxed it for up to about eight steps at one k-point, with the channel's inner planes held, and lined up the two sides by the potentials at their atoms. The insulator's edges are medians over 6 cells of the glass alone, which PET-MAD quenched and r²SCAN relaxed. They are from PBE0 with 1/ε∞ of exact exchange, in one snapshot of PET-MAD's zero-point and 300 K vibrations. The channel's edges are HSE06's at r²SCAN's lattice, with the valence edge raised as spin–orbit coupling raises r²SCAN's. The code is our DFT code, but for the channel's lattice and spin–orbit shift and the glass's ε∞, which are VASP's.", "check_against_measurements": {"summary": "This method failed its check, against internal photoemission from one group on 12 channels and photoemission from seven groups on silicon. Between channels, a change in the insulator's conduction edge over the channel's valence edge was 0.68 eV off (root mean square), where 0.5 was allowed and predicting no change gives 0.70. A change of insulator was 0.69 eV off for electrons, against 0.64, and 0.87 for holes, against 0.92. Without silica, both were about twice as far off as predicting no change. Against internal photoemission, the conduction edges of insulators other than silica lay 0.5 eV too low on silicon, on average, and 0.5 eV too high on germanium. Barriers for holes were 0.7 eV too high on average, and Al₂O₃'s and HfO₂'s on silicon 0.9 to 2.3 eV too high. Nine of the alloy channels weren't compared, SiGe among them. The channel's gap, which the barrier for electrons subtracts, is unchecked, as are the density, the permittivity and the bonds.", "properties": {}}, "caveats": ["The potential feels no long-range field, and it sets where the ions near the interface end up, and so the interface's dipole. Melting eight pairs again in r²SCAN moved their mean barriers by up to 0.7 eV, and the standard errors leave that out.", "A stack has a gap if r²SCAN gives it over 0.3 eV at its one k-point. The others are averaged in, and the mean is unsound if they are the majority.", "By our own rule, a cell is partly crystallised if its cations' strongest Bragg peak is over half a perfect crystal's. Glassy ones have 0.15 to 0.4 of it, and some lie between.", "The hybrid's gaps of these glasses can miss those of real films by about 2 eV either way. Silica's is 9.9 eV against a measured 8.9 (Afanas'ev and Stesmans, 2000)."], "against_photoemission": "This very pair wasn't compared. In the check's MgO on Si, the insulator's conduction edge over the channel's valence edge is 0.80 eV below one group's measured value, and the barrier for holes is 0.31 eV above what follows from that group's gap of the insulator. Nitrogen moves the valence edge, and this design may miss by another amount.", "this_stack": {"electron_barrier_ev": 1.07, "hole_barrier_ev": 2.46, "r2scan_gap_at_one_k_point_ev": 1.242}, "mean_of_all_stacks": {"electron_barrier_ev": 1.097, "hole_barrier_ev": 2.432, "percent_with_a_gap": 90.0}, "partly_crystallised": false, "strongest_bragg_peak_of_the_cations": 0.249, "mean_atom_of_the_channel_faces": {"bonds_to_insulator_anions": 2.0, "bonds_to_insulator_cations": 0.0, "bonds_along_the_face": 0.0, "share_with_under_four_bonds": 0.0}, "largest_force_left_ev_angstrom": 0.051, "quench_ps": 13.8, "structure_from_learned_potential": {"lattice_angstrom": [[10.88, 0.0, 0.0], [0.0, 10.88, 0.0], [0.0, 0.0, 31.747]], "sites_fractional": [["Si", 0.9749, 0.9756, 0.4281], ["Si", 0.2786, 0.2789, 0.432], ["Si", 0.9998, 0.4836, 0.4304], ["Si", 0.2793, 0.7641, 0.4278], ["Si", 0.4939, 0.9709, 0.4213], ["Si", 0.7787, 0.2841, 0.4311], ["Si", 0.4924, 0.4822, 0.4296], ["Si", 0.7638, 0.7744, 0.4261], ["Si", 0.1376, 0.3794, 0.3855], ["Si", 0.378, 0.1279, 0.3883], ["Si", 0.1261, 0.8714, 0.3882], ["Si", 0.3809, 0.62, 0.3859], ["Si", 0.6343, 0.3796, 0.3861], ["Si", 0.8744, 0.1284, 0.3873], ["Si", 0.6305, 0.8694, 0.3784], ["Si", 0.8793, 0.623, 0.3895], ["Si", 0.0043, 0.2521, 0.3442], ["Si", 0.2501, 0.0026, 0.3447], ["Si", 0.0013, 0.7475, 0.3443], ["Si", 0.253, 0.5039, 0.3418], ["Si", 0.5049, 0.2508, 0.3443], ["Si", 0.7538, 0.006, 0.3415], ["Si", 0.4986, 0.7451, 0.3408], ["Si", 0.7539, 0.5055, 0.3433], ["Si", 0.125, 0.125, 0.2999], ["Si", 0.375, 0.375, 0.2999], ["Si", 0.125, 0.625, 0.2999], ["Si", 0.375, 0.875, 0.2999], ["Si", 0.625, 0.125, 0.2999], ["Si", 0.875, 0.375, 0.2999], ["Si", 0.625, 0.625, 0.2999], ["Si", 0.875, 0.875, 0.2999], ["Si", 0.0, 0.0, 0.257], ["Si", 0.25, 0.25, 0.257], ["Si", 0.0, 0.5, 0.257], ["Si", 0.25, 0.75, 0.257], ["Si", 0.5, 0.0, 0.257], ["Si", 0.75, 0.25, 0.257], ["Si", 0.5, 0.5, 0.257], ["Si", 0.75, 0.75, 0.257], ["Si", 0.125, 0.375, 0.2142], ["Si", 0.375, 0.125, 0.2142], ["Si", 0.125, 0.875, 0.2142], ["Si", 0.375, 0.625, 0.2142], ["Si", 0.625, 0.375, 0.2142], ["Si", 0.875, 0.125, 0.2142], ["Si", 0.625, 0.875, 0.2142], ["Si", 0.875, 0.625, 0.2142], ["Si", 0.0, 0.25, 0.1713], ["Si", 0.25, 0.0, 0.1713], ["Si", 0.0, 0.75, 0.1713], ["Si", 0.25, 0.5, 0.1713], ["Si", 0.5, 0.25, 0.1713], ["Si", 0.75, 0.0, 0.1713], ["Si", 0.5, 0.75, 0.1713], ["Si", 0.75, 0.5, 0.1713], ["Si", 0.125, 0.125, 0.1285], ["Si", 0.375, 0.375, 0.1285], ["Si", 0.125, 0.625, 0.1285], ["Si", 0.375, 0.875, 0.1285], ["Si", 0.625, 0.125, 0.1285], ["Si", 0.875, 0.375, 0.1285], ["Si", 0.625, 0.625, 0.1285], ["Si", 0.875, 0.875, 0.1285], ["Si", 0.9912, 0.0092, 0.0845], ["Si", 0.2506, 0.2509, 0.0836], ["Si", 0.9992, 0.5007, 0.0853], ["Si", 0.2462, 0.7552, 0.0843], ["Si", 0.4911, 0.0061, 0.0827], ["Si", 0.7465, 0.2553, 0.0842], ["Si", 0.4918, 0.5066, 0.0875], ["Si", 0.741, 0.7573, 0.0864], ["Si", 0.1304, 0.3841, 0.0412], ["Si", 0.3649, 0.1255, 0.035], ["Si", 0.107, 0.8717, 0.0432], ["Si", 0.3754, 0.6311, 0.0418], ["Si", 0.6062, 0.3778, 0.0452], ["Si", 0.877, 0.1465, 0.0379], ["Si", 0.6183, 0.8831, 0.0404], ["Si", 0.8637, 0.6249, 0.0471], ["Si", 0.0276, 0.2614, 0.9916], ["Si", 0.1975, 0.015, 0.9982], ["Si", 0.9589, 0.7614, 0.0012], ["Si", 0.2702, 0.4938, 0.9974], ["Si", 0.4757, 0.2836, 0.9944], ["Si", 0.765, 0.9957, 0.001], ["Si", 0.5185, 0.73, 0.9973], ["Si", 0.718, 0.5199, 0.0069], ["O", 0.9816, 0.8065, 0.8756], ["Mg", 0.4375, 0.0812, 0.8491], ["Hf", 0.4377, 0.3874, 0.5766], ["O", 0.9414, 0.8219, 0.6355], ["Mg", 0.4577, 0.6617, 0.5928], ["Hf", 0.9087, 0.6504, 0.8526], ["Hf", 0.5861, 0.6479, 0.6917], ["N", 0.9858, 0.9463, 0.7892], ["N", 0.4081, 0.6616, 0.7083], ["O", 0.546, 0.547, 0.4714], ["Hf", 0.0348, 0.0651, 0.7461], ["N", 0.3595, 0.4348, 0.6306], ["O", 0.5402, 0.5054, 0.898], ["O", 0.0282, 0.0312, 0.4724], ["Mg", 0.668, 0.3773, 0.9197], ["Mg", 0.3057, 0.3111, 0.7714], ["O", 0.9259, 0.2232, 0.7471], ["N", 0.7194, 0.2629, 0.4807], ["N", 0.6911, 0.5453, 0.7394], ["O", 0.2295, 0.5547, 0.9514], ["Hf", 0.6162, 0.8861, 0.5915], ["O", 0.7221, 0.0242, 0.9524], ["Hf", 0.1856, 0.3048, 0.5359], ["O", 0.6747, 0.9877, 0.6434], ["Mg", 0.3575, 0.8686, 0.925], ["Mg", 0.3919, 0.8337, 0.5034], ["Mg", 0.1231, 0.7008, 0.9179], ["Hf", 0.683, 0.5602, 0.8006], ["O", 0.6123, 0.4701, 0.6621], ["O", 0.8307, 0.5774, 0.6394], ["O", 0.861, 0.8838, 0.4419], ["O", 0.8532, 0.4951, 0.8083], ["N", 0.4146, 0.3823, 0.7241], ["O", 0.6103, 0.076, 0.8676], ["Mg", 0.8234, 0.8657, 0.7754], ["O", 0.8563, 0.3066, 0.6579], ["Mg", 0.0251, 0.2119, 0.4696], ["O", 0.0546, 0.7926, 0.532], ["O", 0.3269, 0.2199, 0.5664], ["O", 0.6894, 0.7549, 0.47], ["O", 0.4074, 0.0334, 0.9098], ["O", 0.7139, 0.8138, 0.8965], ["Hf", 0.8653, 0.8779, 0.9248], ["O", 0.4735, 0.9139, 0.8191], ["Hf", 0.9614, 0.2205, 0.8959], ["N", 0.6099, 0.039, 0.5489], ["Mg", 0.9152, 0.516, 0.9391], ["N", 0.2062, 0.2403, 0.4761], ["Mg", 0.1673, 0.4137, 0.9095], ["O", 0.9977, 0.2812, 0.5285], ["O", 0.2761, 0.7441, 0.883], ["Mg", 0.2329, 0.0845, 0.9124], ["O", 0.0273, 0.6535, 0.7995], ["N", 0.912, 0.3615, 0.4474], ["Mg", 0.653, 0.6459, 0.9173], ["O", 0.5182, 0.7736, 0.5417], ["O", 0.4229, 0.9618, 0.7215], ["Mg", 0.7815, 0.4462, 0.6879], ["Mg", 0.5976, 0.1423, 0.4955], ["Hf", 0.9748, 0.6382, 0.6706], ["O", 0.2777, 0.6912, 0.5877], ["O", 0.1176, 0.1367, 0.9796], ["N", 0.8712, 0.8867, 0.9898], ["O", 0.7648, 0.4527, 0.9647], ["N", 0.5617, 0.5231, 0.566], ["Mg", 0.3122, 0.5119, 0.6872], ["Mg", 0.6883, 0.9042, 0.5053], ["O", 0.9055, 0.099, 0.6148], ["O", 0.2955, 0.9491, 0.5346], ["Hf", 0.3074, 0.8165, 0.7275], ["O", 0.2177, 0.9409, 0.9535], ["O", 0.6512, 0.8151, 0.7185], ["Hf", 0.0294, 0.004, 0.6483], ["O", 0.3785, 0.1595, 0.6646], ["Mg", 0.9206, 0.7391, 0.5729], ["Mg", 0.89, 0.3221, 0.7976], ["Mg", 0.5548, 0.9255, 0.7629], ["O", 0.2129, 0.011, 0.8519], ["Mg", 0.7178, 0.1784, 0.8407], ["Hf", 0.1941, 0.6007, 0.8271], ["Mg", 0.4942, 0.0144, 0.6651], ["Mg", 0.9084, 0.5854, 0.7569], ["O", 0.5532, 0.2547, 0.9514], ["N", 0.1546, 0.9213, 0.7108], ["Hf", 0.1924, 0.5171, 0.6051], ["O", 0.5709, 0.9981, 0.4643], ["O", 0.7522, 0.7991, 0.5559], ["Mg", 0.3949, 0.5537, 0.7637], ["Mg", 0.7059, 0.4722, 0.6057], ["Hf", 0.636, 0.6284, 0.5189], ["Mg", 0.3799, 0.5963, 0.9124], ["Mg", 0.2732, 0.0901, 0.7107], ["Mg", 0.4138, 0.0611, 0.5641], ["O", 0.7876, 0.2779, 0.8856], ["Mg", 0.6413, 0.9098, 0.8469], ["O", 0.6353, 0.2139, 0.7024], ["O", 0.0616, 0.5604, 0.8771], ["N", 0.9686, 0.7032, 0.9515], ["O", 0.1537, 0.5804, 0.6645], ["O", 0.5873, 0.7332, 0.6332], ["Mg", 0.7544, 0.1404, 0.75], ["N", 0.26, 0.4727, 0.542], ["N", 0.8798, 0.0147, 0.702], ["Mg", 0.9431, 0.2765, 0.6028], ["O", 0.7097, 0.275, 0.7903], ["O", 0.2577, 0.7262, 0.478], ["O", 0.2392, 0.4775, 0.785], ["O", 0.9559, 0.4838, 0.7096], ["N", 0.9111, 0.743, 0.7196], ["Mg", 0.0357, 0.9616, 0.849], ["O", 0.704, 0.9975, 0.7867], ["O", 0.1057, 0.1623, 0.6779], ["O", 0.633, 0.6335, 0.984], ["Hf", 0.4962, 0.3126, 0.6709], ["O", 0.9468, 0.0362, 0.8996], ["Mg", 0.2304, 0.1957, 0.6272], ["Mg", 0.3065, 0.8616, 0.8335], ["N", 0.2612, 0.7449, 0.7845], ["Mg", 0.2718, 0.8725, 0.5929], ["O", 0.8004, 0.5494, 0.5203], ["N", 0.0032, 0.3435, 0.9465], ["Mg", 0.5784, 0.3519, 0.7577], ["O", 0.1623, 0.2382, 0.8915], ["O", 0.9949, 0.2257, 0.8338], ["O", 0.5553, 0.2695, 0.6066], ["O", 0.3737, 0.2444, 0.8261], ["Mg", 0.7835, 0.1418, 0.6642], ["O", 0.0586, 0.5482, 0.4731], ["Mg", 0.1855, 0.1849, 0.8315], ["Hf", 0.142, 0.6315, 0.5207], ["O", 0.5158, 0.4815, 0.8034], ["Mg", 0.0672, 0.7986, 0.7623], ["O", 0.3949, 0.3732, 0.4425], ["O", 0.1194, 0.3325, 0.6028], ["O", 0.7572, 0.7288, 0.8126], ["O", 0.4378, 0.9368, 0.6106], ["Mg", 0.4366, 0.404, 0.8532], ["Mg", 0.126, 0.9463, 0.5153], ["Hf", 0.801, 0.8623, 0.6824], ["O", 0.4637, 0.7423, 0.9484], ["O", 0.7971, 0.5637, 0.8906], ["O", 0.0415, 0.5894, 0.5752], ["O", 0.1703, 0.0143, 0.6098], ["Hf", 0.8381, 0.3736, 0.514], ["O", 0.7878, 0.3286, 0.5734], ["O", 0.2919, 0.4931, 0.8697], ["Mg", 0.9951, 0.3061, 0.6972], ["Mg", 0.6921, 0.1765, 0.5816], ["Mg", 0.5735, 0.0893, 0.9268], ["O", 0.3892, 0.8693, 0.4398], ["O", 0.368, 0.3856, 0.9809], ["O", 0.1953, 0.1651, 0.7632]]}, "structure_after_r2scan": {"lattice_angstrom": [[10.88, 0.0, 0.0], [0.0, 10.88, 0.0], [0.0, 0.0, 31.747]], "sites_fractional": [["Si", 0.9722, 0.9707, 0.4287], ["Si", 0.2776, 0.273, 0.4316], ["Si", 0.001, 0.4811, 0.4329], ["Si", 0.2759, 0.7585, 0.4278], ["Si", 0.4924, 0.9661, 0.4208], ["Si", 0.7784, 0.279, 0.4324], ["Si", 0.4888, 0.4753, 0.4283], ["Si", 0.7631, 0.7697, 0.4264], ["Si", 0.1362, 0.3776, 0.3866], ["Si", 0.3787, 0.1252, 0.3883], ["Si", 0.1227, 0.8671, 0.3884], ["Si", 0.3784, 0.6156, 0.3857], ["Si", 0.635, 0.3754, 0.3866], ["Si", 0.8739, 0.1258, 0.388], ["Si", 0.6315, 0.8666, 0.3787], ["Si", 0.8805, 0.6192, 0.3907], ["Si", 0.0034, 0.2513, 0.3444], ["Si", 0.2488, 1.0, 0.3449], ["Si", 0.9987, 0.7449, 0.3441], ["Si", 0.2503, 0.5007, 0.3415], ["Si", 0.5041, 0.2494, 0.3439], ["Si", 0.7534, 0.0044, 0.3415], ["Si", 0.497, 0.7434, 0.341], ["Si", 0.7531, 0.5039, 0.3436], ["Si", 0.125, 0.125, 0.2999], ["Si", 0.375, 0.375, 0.2999], ["Si", 0.125, 0.625, 0.2999], ["Si", 0.375, 0.875, 0.2999], ["Si", 0.625, 0.125, 0.2999], ["Si", 0.875, 0.375, 0.2999], ["Si", 0.625, 0.625, 0.2999], ["Si", 0.875, 0.875, 0.2999], ["Si", 0.0, 0.0, 0.257], ["Si", 0.25, 0.25, 0.257], ["Si", 0.0, 0.5, 0.257], ["Si", 0.25, 0.75, 0.257], ["Si", 0.5, 0.0, 0.257], ["Si", 0.75, 0.25, 0.257], ["Si", 0.5, 0.5, 0.257], ["Si", 0.75, 0.75, 0.257], ["Si", 0.125, 0.375, 0.2142], ["Si", 0.375, 0.125, 0.2142], ["Si", 0.125, 0.875, 0.2142], ["Si", 0.375, 0.625, 0.2142], ["Si", 0.625, 0.375, 0.2142], ["Si", 0.875, 0.125, 0.2142], ["Si", 0.625, 0.875, 0.2142], ["Si", 0.875, 0.625, 0.2142], ["Si", 0.0, 0.25, 0.1713], ["Si", 0.25, 0.0, 0.1713], ["Si", 0.0, 0.75, 0.1713], ["Si", 0.25, 0.5, 0.1713], ["Si", 0.5, 0.25, 0.1713], ["Si", 0.75, 0.0, 0.1713], ["Si", 0.5, 0.75, 0.1713], ["Si", 0.75, 0.5, 0.1713], ["Si", 0.125, 0.125, 0.1285], ["Si", 0.375, 0.375, 0.1285], ["Si", 0.125, 0.625, 0.1285], ["Si", 0.375, 0.875, 0.1285], ["Si", 0.625, 0.125, 0.1285], ["Si", 0.875, 0.375, 0.1285], ["Si", 0.625, 0.625, 0.1285], ["Si", 0.875, 0.875, 0.1285], ["Si", 0.993, 0.0067, 0.0846], ["Si", 0.2527, 0.2493, 0.0839], ["Si", 0.0018, 0.4984, 0.0862], ["Si", 0.2488, 0.7532, 0.0849], ["Si", 0.4943, 0.0029, 0.0833], ["Si", 0.7494, 0.2521, 0.0846], ["Si", 0.4943, 0.5038, 0.0877], ["Si", 0.7431, 0.7548, 0.0865], ["Si", 0.1315, 0.3817, 0.0418], ["Si", 0.3697, 0.1225, 0.0361], ["Si", 0.1107, 0.8682, 0.0439], ["Si", 0.3774, 0.6281, 0.0422], ["Si", 0.6105, 0.3744, 0.0461], ["Si", 0.8784, 0.1428, 0.0377], ["Si", 0.6205, 0.8799, 0.0405], ["Si", 0.8687, 0.6224, 0.048], ["Si", 0.032, 0.256, 0.9931], ["Si", 0.2044, 0.0122, 0.0002], ["Si", 0.9649, 0.757, 0.002], ["Si", 0.2749, 0.4875, 0.9986], ["Si", 0.4813, 0.2783, 0.9961], ["Si", 0.7698, 0.9884, 0.0013], ["Si", 0.5238, 0.7237, 0.9983], ["Si", 0.7238, 0.5155, 0.0086], ["O", 0.9864, 0.7942, 0.8761], ["Mg", 0.4428, 0.0684, 0.8491], ["Hf", 0.4362, 0.3753, 0.5763], ["O", 0.9479, 0.8082, 0.6367], ["Mg", 0.4579, 0.6532, 0.5912], ["Hf", 0.9129, 0.6384, 0.8526], ["Hf", 0.5914, 0.63, 0.6907], ["N", 0.9901, 0.9315, 0.79], ["N", 0.4146, 0.6458, 0.7089], ["O", 0.5425, 0.5383, 0.4705], ["Hf", 0.0399, 0.0493, 0.7468], ["N", 0.3599, 0.419, 0.631], ["O", 0.5449, 0.4968, 0.8995], ["O", 0.0282, 0.0233, 0.4731], ["Mg", 0.6748, 0.3723, 0.922], ["Mg", 0.3141, 0.2938, 0.7714], ["O", 0.9327, 0.2078, 0.7475], ["N", 0.7192, 0.2524, 0.4821], ["N", 0.6961, 0.5249, 0.7396], ["O", 0.2342, 0.5457, 0.9522], ["Hf", 0.6211, 0.873, 0.5909], ["O", 0.7265, 0.0133, 0.9525], ["Hf", 0.1853, 0.2888, 0.5359], ["O", 0.6759, 0.9713, 0.6444], ["Mg", 0.3634, 0.8611, 0.9258], ["Mg", 0.4124, 0.8406, 0.5], ["Mg", 0.127, 0.69, 0.9175], ["Hf", 0.6896, 0.5434, 0.8009], ["O", 0.616, 0.4535, 0.6613], ["O", 0.8298, 0.5668, 0.6417], ["O", 0.8557, 0.8824, 0.4445], ["O", 0.8594, 0.4794, 0.8095], ["N", 0.4209, 0.3676, 0.7242], ["O", 0.6162, 0.0682, 0.8673], ["Mg", 0.8281, 0.8495, 0.7738], ["O", 0.8617, 0.2896, 0.6588], ["Mg", 0.0244, 0.2047, 0.469], ["O", 0.0704, 0.7883, 0.5361], ["O", 0.3262, 0.2052, 0.5668], ["O", 0.6897, 0.7453, 0.4704], ["O", 0.4146, 0.0258, 0.9103], ["O", 0.721, 0.805, 0.8961], ["Hf", 0.8708, 0.8692, 0.9253], ["O", 0.4786, 0.9004, 0.8195], ["Hf", 0.9673, 0.2105, 0.8971], ["N", 0.6136, 0.0276, 0.5495], ["Mg", 0.9222, 0.509, 0.9403], ["N", 0.2058, 0.2321, 0.476], ["Mg", 0.1711, 0.4052, 0.91], ["O", 0.9967, 0.2675, 0.5296], ["O", 0.2831, 0.7362, 0.8848], ["Mg", 0.2402, 0.0757, 0.9127], ["O", 0.0315, 0.6385, 0.7995], ["N", 0.9107, 0.3589, 0.4492], ["Mg", 0.6573, 0.6397, 0.9172], ["O", 0.5248, 0.7624, 0.5412], ["O", 0.4267, 0.9443, 0.722], ["Mg", 0.787, 0.4313, 0.6868], ["Mg", 0.5968, 0.1298, 0.4958], ["Hf", 0.979, 0.6246, 0.6709], ["O", 0.2777, 0.6761, 0.5835], ["O", 0.1226, 0.1322, 0.9822], ["N", 0.8771, 0.8812, 0.9908], ["O", 0.7726, 0.4467, 0.967], ["N", 0.559, 0.5115, 0.5656], ["Mg", 0.3171, 0.4971, 0.6871], ["Mg", 0.7037, 0.8947, 0.5057], ["O", 0.91, 0.0831, 0.616], ["O", 0.305, 0.9426, 0.5327], ["Hf", 0.3111, 0.7996, 0.7275], ["O", 0.2279, 0.9382, 0.956], ["O", 0.6569, 0.7961, 0.7183], ["Hf", 0.0365, 0.9898, 0.6488], ["O", 0.3824, 0.1417, 0.665], ["Mg", 0.9306, 0.735, 0.5733], ["Mg", 0.8985, 0.3084, 0.7968], ["Mg", 0.5597, 0.9065, 0.7627], ["O", 0.2184, 0.9989, 0.8529], ["Mg", 0.7217, 0.1778, 0.8431], ["Hf", 0.1983, 0.5851, 0.826], ["Mg", 0.4937, 0.9933, 0.6643], ["Mg", 0.9117, 0.5702, 0.7566], ["O", 0.5581, 0.2477, 0.953], ["N", 0.1583, 0.9066, 0.7112], ["Hf", 0.1906, 0.4993, 0.6058], ["O", 0.557, 0.9815, 0.4675], ["O", 0.7639, 0.798, 0.5573], ["Mg", 0.4018, 0.5341, 0.7635], ["Mg", 0.7069, 0.4692, 0.6047], ["Hf", 0.6329, 0.614, 0.5175], ["Mg", 0.384, 0.5883, 0.9126], ["Mg", 0.2773, 0.0732, 0.711], ["Mg", 0.4188, 0.0499, 0.5655], ["O", 0.7926, 0.2687, 0.889], ["Mg", 0.6482, 0.9026, 0.8462], ["O", 0.6408, 0.2024, 0.7034], ["O", 0.0664, 0.5491, 0.8777], ["N", 0.9748, 0.6968, 0.9527], ["O", 0.1595, 0.5698, 0.6649], ["O", 0.5901, 0.7174, 0.6326], ["Mg", 0.7603, 0.124, 0.751], ["N", 0.2613, 0.4555, 0.5437], ["N", 0.8807, 0.9985, 0.7035], ["Mg", 0.9434, 0.2607, 0.603], ["O", 0.7172, 0.2626, 0.7908], ["O", 0.2609, 0.7253, 0.4788], ["O", 0.2445, 0.4598, 0.7853], ["O", 0.963, 0.4689, 0.7095], ["N", 0.9164, 0.7282, 0.7201], ["Mg", 0.0415, 0.9492, 0.8498], ["O", 0.7078, 0.9793, 0.7863], ["O", 0.1111, 0.1472, 0.6788], ["O", 0.6396, 0.6288, 0.9856], ["Hf", 0.4992, 0.2957, 0.6705], ["O", 0.9555, 0.0263, 0.9011], ["Mg", 0.2345, 0.1815, 0.6274], ["Mg", 0.3111, 0.8481, 0.8338], ["N", 0.2655, 0.731, 0.785], ["Mg", 0.2703, 0.859, 0.5884], ["O", 0.7969, 0.5375, 0.5233], ["N", 0.0102, 0.3356, 0.9473], ["Mg", 0.5918, 0.3401, 0.7547], ["O", 0.1678, 0.2285, 0.8925], ["O", 0.9993, 0.2145, 0.8351], ["O", 0.5513, 0.2525, 0.606], ["O", 0.3786, 0.2316, 0.8274], ["Mg", 0.7873, 0.1259, 0.665], ["O", 0.0623, 0.5438, 0.4756], ["Mg", 0.1904, 0.173, 0.8322], ["Hf", 0.1547, 0.6254, 0.5231], ["O", 0.5211, 0.4686, 0.8047], ["Mg", 0.0711, 0.7835, 0.7622], ["O", 0.3923, 0.3677, 0.4432], ["O", 0.1189, 0.3186, 0.6042], ["O", 0.763, 0.7118, 0.8119], ["O", 0.4387, 0.9185, 0.6098], ["Mg", 0.4405, 0.3919, 0.8539], ["Mg", 0.1394, 0.933, 0.5105], ["Hf", 0.8051, 0.8472, 0.6818], ["O", 0.4701, 0.7355, 0.9494], ["O", 0.8025, 0.5546, 0.8921], ["O", 0.0433, 0.579, 0.5762], ["O", 0.1762, 0.0002, 0.6105], ["Hf", 0.8388, 0.3631, 0.5155], ["O", 0.7876, 0.318, 0.5748], ["O", 0.297, 0.4834, 0.8703], ["Mg", 0.0002, 0.2909, 0.6974], ["Mg", 0.6916, 0.1668, 0.5816], ["Mg", 0.5802, 0.0829, 0.9269], ["O", 0.3848, 0.8653, 0.4366], ["O", 0.3734, 0.3795, 0.9828], ["O", 0.2017, 0.149, 0.7641]]}, "definitions": "The barrier for holes is the channel's valence edge less the insulator's, and that for electrons is the insulator's conduction edge less the channel's. By our own rule, the glass's valence edge passes over one filled level for every 20 anions, which in oxides usually puts it 0.2 to 0.7 eV under the highest, and with nitrogen can put it further. Its conduction edge passes over up to as many empty levels that are spread over fewer than ten atoms.", "run_times": ["r²SCAN and HSE06 on the channel's crystal in our DFT code (8 atoms): 26 s on 16 vCPUs (Intel Xeon).", "melt, quench and vibrations of the glass with PET-MAD, 6 runs (124 atoms): 1,098 to 3,305 s each on 4 vCPUs (AMD EPYC, Intel Xeon).", "r²SCAN relaxation of the glass in our DFT code, 6 runs (124 atoms): 151 to 532 s each on 16 vCPUs (AMD EPYC, Intel Xeon).", "levels of the glass in our DFT code, once with HSE06 and twice with dielectric-dependent PBE0, 6 runs (124 atoms): 414 to 1,135 s each on 16 vCPUs (AMD EPYC, Intel Xeon).", "melt and quench of the insulator on the channel with PET-MAD, 10 runs (240 atoms): 863 to 1,317 s each on 16 vCPUs (AMD EPYC, Intel Xeon).", "r²SCAN relaxation of the stack in our DFT code, 10 runs (240 atoms): 145 to 435 s each on 16 vCPUs (AMD EPYC, Intel Xeon)."]}